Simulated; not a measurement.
{"formula": "AgGaTe2", "space_group": "I-42d", "property": "point defect", "of": {"defect": "Ga on Ag's site"}, "method": {"name": "r²SCAN+rVV10 supercell at one k-point, searched from several starting structures in PBEsol, corrected for its size, and set against HSE06's band edges, with the energies of the states that are stable or nearly so from a larger supercell of 96 atoms", "program": "VASP 6.6.1, with our DFT code for the band edges and the permittivity, and pydefect 0.10.1 for the correction", "known_error": "This sort of defect wasn't checked systematically, but donors' levels deeper than 0.1 eV were 0.4 eV from measured ones on average, and anion vacancies' 0.6 eV; formation energies were 0.5 eV off for Schottky and Frenkel pairs, nearly all in halides, and a like calculation of neutral oxygen vacancies was 0.8 eV off; those tests had no larger supercell."}, "notes": ["Charges from +2 to −2 were calculated, in a supercell of 48 atoms whose images lie 11.7 Å apart. There, at one mean-value k-point, away from Γ, VASP relaxed 20 defect structures with PBEsol, and then, with r²SCAN+rVV10, the best at each charge that the defect held. A relaxation stops, often at its first step in the second functional, once it is predicted to gain under 4 meV more in the first or 8 meV in the second, and that gain is counted. One that runs out of steps may have up to 50 meV left. The size correction (after Kumagai and Oba) uses a static permittivity of 11.9 to 12.3 by axis.", "The remaining notes are on the crystal's structure and ground state.", "r²SCAN+rVV10 puts Cu's and Ag's filled d levels too high, so such a compound's gap is typically 0.6 to 1.1 eV too narrow, and can close.", "With spin–orbit coupling a gap in r²SCAN+rVV10 is usually too narrow, so it needn't be nearer the real one than the gap without."], "caution": "Some of these results are doubtful; see the notes after them.", "structure": {"cell": {"a": 6.327, "c": 12.049}, "sites": [["Ag", "4a", 0, 0, 0], ["Ga", "4b", 0, 0, 0.5], ["Te", "8d", 0.2685, 0.25, 0.125]], "relaxed_in": "r²SCAN+rVV10", "starting_structure": "a measured one from the Crystallography Open Database"}, "values": {"host_band_gap_eV": 1.24, "stable_charges": [2, 0], "further_charges_may_be_stable": true, "transition_levels": [{"charges": "+2/0", "above_valence_band_eV": 0.65, "below_conduction_band_eV": 0.59}], "formation_energy_with_fermi_level_at_valence_band_top_eV": {"+2": 0.07, "+1": 0.78, "0": 1.38, "-1": 3.25, "-2": 4.43}, "formation_energy_with_fermi_level_in_mid_gap_eV": 1.32, "growth_for_these_energies": {"favours_the_defect": "most", "chemical_potentials_from_elements_at_0_K_eV": {"Ga": -0.46, "Ag": 0.0}, "in_equilibrium_with": ["solid GaTe from the Materials Project"]}, "opposite_growth": {"chemical_potentials_from_elements_at_0_K_eV": {"Ga": -1.08, "Ag": -0.12}, "in_equilibrium_with": ["elemental Te", "solid Ag₂Te from the Materials Project"], "adds_to_formation_energy_eV": 0.5}, "capture_of_a_carrier": {"charge_before": 1, "captures": "electron", "zero_phonon_line_eV": 0.64, "relaxation_energy_eV": 0.55, "mean_phonon_energy_meV": null, "huang_rhys_factor": null, "classical_barrier_to_nonradiative_capture_eV": null, "emission_peak_if_radiative_eV": null, "emission_width_at_300_K_eV": null}}, "ground_state": {"method": "r²SCAN+rVV10", "program": "our DFT code", "energy_above_hull_meV_per_atom": 0, "magnetic_order": "none"}, "notes_on_the_results": {"notes": ["Aligned by the mean electrostatic potential, HSE06's valence-band top lies 0.27 eV below r²SCAN+rVV10's, and its conduction-band bottom 0.22 eV above r²SCAN+rVV10's, whose gap is 0.76 eV with the supercell's settings. These values leave out spin–orbit coupling, which narrows the ground state's gap by 0.18 eV. Unless it is said below, a deep level stays put while those edges move, so its depth changes by that edge's shift.", "With r²SCAN+rVV10, VASP also relaxed the states that are stable or nearly so in a larger supercell, of 96 atoms whose images lie 14.7 Å apart, and corrected them likewise. That changed their energies by −0.01 eV at +2, +0.02 eV at +1 and +0.05 eV at 0. The results include those changes, while the structures, the relaxation that follows a capture and any other state's energy are the first cell's. Counting from the valence-band top, the first cell alone gave (+2/0) at 0.62 eV.", "The level (+2/0) takes more than one electron at once, but there the charge +1 lies 0.05 eV higher, so near that a negative U isn't shown. No negative state was found to be stable in the gap (though the crossing (0/−2) lies only 0.28 eV inside the conduction band).", "At a charge of +2, it has 4 Te at 2.68 Å, where Ag had 4 Te at 2.77 Å. At a charge of 0, it has 1 Ag at 2.77 Å, 3 Te at 2.88 to 2.96 Å and 2 Ga at 3.01 to 3.14 Å, where Ag had 4 Te at 2.77 Å (of which 1 Te is now 4.60 Å away), and lies 2.1 Å off the site.", "At a charge of −2 it or the atoms near it can rearrange, but the best such structure that was found misses being stable by 0.56 eV where it comes nearest: it has 1 Ga at 2.59 Å, 3 Te at 2.73 to 3.13 Å and 1 Ag at 2.86 Å, where Ag had 4 Te at 2.77 Å (of which 1 Te is now 4.61 Å away), and lies 2.1 Å off the site, and one Te atom has moved 1.2 Å off its site.", "At a charge of +1 the defect can capture an electron from the conduction-band bottom, which frees 0.64 eV. The atoms then rearrange, by 19.3 amu^½ Å in mass-weighted distance, and give 0.55 eV to phonons, so the emission peaks at 0.09 eV. Of that relaxation, 0.03 eV is the correction for the cell's size, mostly for the ions' polarisation beyond it. The motion and its forces are only those within the cell. An atom moves by 1.5 Å or more, so that distance is too long if a like site lies nearer. By the forces that set off that motion, the phonons' mean energy is 7 meV, and so the Huang–Rhys factor is 73. That makes the band 0.15 eV wide at half its height in the cold, and 0.40 eV at 300 K. The two states' parabolas cross 0.00 eV up, which is the classical barrier to capture without light. Any error in HSE06's gap passes into these energies. This capture is at the level (+1/0), 0.61 eV above the valence-band top and 0.64 eV below the conduction-band bottom. That isn't among the levels above, since the state at a charge of +1 misses being stable by 0.05 eV where it comes nearest. In that state, with one unpaired electron and 31% of the atoms' spin on one Ga, it has 4 Te at 2.81 Å, where Ag had 4 Te at 2.77 Å. One pair of parabolas doesn't describe so long a move, so the phonons' energy, the Huang–Rhys factor and the barrier can't be trusted. By these energies so much of what the capture frees goes to phonons that it would hardly give light, so its peak and width are only for information. In our tests in GaN, this method's emission peaks were 0.15 to 0.9 eV too low.", "At a charge of −2 at least one starting structure didn't settle, or rearranged the whole cell, and is left out.", "At a charge of −1, where it isn't stable, the last carriers may be the band's own, which only so small a cell holds near the defect. At a charge of 0 it has moved so far that it is really an interstitial beside a vacancy. Only the nearest neighbours are listed, so longer bonds may be left out.", "The remaining notes are on the crystal's structure and ground state.", "Learned potentials relaxed some other structures of this formula and put them higher, and DFT didn't calculate them, so one may still be lower."]}, "run_times": {"this_property": ["Our DFT code, r²SCAN single point, 2 runs (8 atoms): 6 s (36 k-points) and 11 s (147 k-points) on 4 vCPUs (AMD EPYC).", "Our DFT code, r²SCAN single point with band energies, 3 runs (8 atoms): from 11 s (5×5×5 k-mesh, bands at 3 k-points) to 21 s (5×5×5 k-mesh, bands at 61 k-points) on 4 vCPUs, summing to 43 s.", "Our DFT code, HSE06 single point with band energies (8 atoms, 75 k-points, bands at 1 k-point): 46 s on 16 vCPUs (Intel Xeon 6975P-C).", "Our DFT code, HSE06 single point (8 atoms, 75 k-points): 53 s on 16 vCPUs (Intel Xeon).", "Our DFT code, r²SCAN DFPT Γ-point phonons, permittivity and Born charges with their ground state (8 atoms, 147 k-points, further k-points of its own for the field's response): 2.3 min on 16 vCPUs (AMD EPYC).", "pydefect, finite-size charge corrections, 24 runs: 2 to 3 s each on 4 vCPUs, summing to 60 s.", "Its runs, timed or not, include those on the perfect crystal, and any on an element, but not those behind its hull of competing phases."]}}